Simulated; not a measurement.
{"formula": "HfZrIrCu", "space_group": "F-43m", "property": "plasma frequency and Fermi velocity", "method": {"name": "r²SCAN", "program": "The DFT code and BoltzTraP2 26.3.1", "known_error": "In our tests on 28 metals, its plasma frequencies missed the measured ones by 13% in the median and were mostly too high, most of all in the magnets Fe and FeSn, at 1.7 and 2.6 times the measured."}, "notes": ["BoltzTraP2 interpolated the bands from 624 irreducible k-points. The sums over the Fermi surface are at 300 K, without spin–orbit coupling. The plasma frequency is Drude's, unscreened. All electrons are taken to have one mean free path λ, which isn't calculated. Correlations that make electrons heavier are left out."], "structure": {"cell": {"a": 6.527}, "sites": [["Hf", "4a", 0, 0, 0], ["Zr", "4b", 0.5, 0.5, 0.5], ["Ir", "4c", 0.25, 0.25, 0.25], ["Cu", "4d", 0.75, 0.75, 0.75]], "relaxed_in": "r²SCAN", "starting_structure": "a calculated one from the Alexandria database"}, "values": {"plasma_frequency_eV": 4.42, "rms_fermi_velocity_1e5_m_per_s": 4.19, "resistivity_times_mean_free_path_1e-16_ohm_m2": 11.4}, "ground_state": {"method": "r²SCAN", "program": "dft", "energy_above_hull_meV_per_atom": 76, "magnetic_order": "none"}, "notes_on_the_results": {"notes": ["On their own k-mesh, these sums have 0.74 states per eV and atom at the Fermi level."]}, "run_times": {"this_property": ["r²SCAN single point with band energies, 7 runs (4 atoms, 9×9×9 k-mesh): from 8 s (bands at 45 k-points) to 21 s (bands at 320 k-points) on 4 vCPUs (AMD EPYC), summing to 1.8 min.", "BoltzTraP2, band interpolation and Boltzmann transport, 4 runs (4 atoms, 4 bands): from 6 s (45 irreducible k-points) to 13 s (624 irreducible k-points) on 4 vCPUs (AMD EPYC), summing to 33 s.", "Together these used 9.3 vCPU-minutes."]}}